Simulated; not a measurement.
{"series": "Knocking atoms off Si(100)-(2×1), with one H on each dimer atom, then modified (H replaced by I: 4 in the cell, or 3.4 per nm²), along the normal", "what_changes": "the kicked atoms", "about": "These values are gathered from the members' own records, and the series may have further members that aren't given here. A pair of members is compared in the methods that have both. The methods disagree on it if two put it in opposite orders, each by more than any stated margin, and it's otherwise too close to tell if one is within that margin. Signs are counted likewise. A percentage is null where the mean size is within the margin. Agreement between methods doesn't show that they're right.", "quantities": [{"quantity": "the least kick that takes it off, in eV", "methods_and_checks": ["Molecular dynamics in r²SCAN in VASP, on few k-points, with each threshold found to within 3%. Where surfaces are compared, each has one site, chosen for its few bonds to the host, and beside a foreign atom if any is. It needn't be the easiest site. A group's atoms all get the same velocity, and the threshold for a recoil of just one of them could be quite different. A sample was searched again in other functionals. Three thresholds in r²SCAN were checked against electron-beam damage. A threshold's largest part is the energy to free an atom, which was checked by 24 elements' cohesive energies, without zero-point or spin–orbit terms. In r²SCAN those are a mean of 0.36 eV (6%) off, and the differences between elements 0.51 eV (25%), of which 94% have the right sign. The three thresholds meet the marks that were set beforehand, but those differences miss theirs, of 20%, so a comparison between elemental solids is rough."], "members": [{"member": "I from atom 72, with 1 bond to Si", "r²SCAN": 4.19}, {"member": "SiI from atom 64, with 3 bonds to Si", "note": "Si leaves. A weaker kick tears the group apart, so this doesn't show how strongly its leading atom is held. Its own record lists doubts.", "r²SCAN": 30.4}]}, {"quantity": "the frozen removal energy, in eV", "methods_and_checks": ["In VASP, on few k-points. The energy to take the kicked atoms far away with every atom frozen, theirs and the slab's, as single points on the r²SCAN structure. The slab and the free atoms are each neutral, and each the lowest that a few starting spins led to. The other methods start from r²SCAN's electronic states, and only rVV10 has long-range dispersion. Nothing relaxes, so it's more than a desorption energy. It can't be measured."], "members": [{"member": "I from atom 72, with 1 bond to Si", "r²SCAN": 3.07, "r²SCAN+rVV10": 3.25, "PBEsol": 3.29, "RPBE": 2.75, "HSE06": 3.05}, {"member": "SiI from atom 64, with 3 bonds to Si", "note": "Its own record lists doubts.", "r²SCAN": 6.42, "r²SCAN+rVV10": 6.73, "PBEsol": 6.43, "RPBE": 5.61, "HSE06": 6.48}], "agreement": {"margin": 0.1, "all methods": {"on_each_member's_sign": {"agree": 2, "disagree": 0}, "on_each_pair's_order": {"agree": 1, "disagree": 0}}, "r²SCAN+rVV10 against r²SCAN": {"on_each_member's_sign": {"agree": 2, "disagree": 0}, "on_each_pair's_order": {"agree": 1, "disagree": 0}, "mean_difference": 0.245, "mean_absolute_difference_as_percent_of_the_mean_size": 5.2, "mean_absolute_difference_in_changes_between_members_as_percent_of_their_mean_size": 3.9}, "PBEsol against r²SCAN": {"on_each_member's_sign": {"agree": 2, "disagree": 0}, "on_each_pair's_order": {"agree": 1, "disagree": 0}, "mean_difference": 0.115, "mean_absolute_difference_as_percent_of_the_mean_size": 2.4, "mean_absolute_difference_in_changes_between_members_as_percent_of_their_mean_size": 6.3}, "RPBE against r²SCAN": {"on_each_member's_sign": {"agree": 2, "disagree": 0}, "on_each_pair's_order": {"agree": 1, "disagree": 0}, "mean_difference": -0.565, "mean_absolute_difference_as_percent_of_the_mean_size": 11.9, "mean_absolute_difference_in_changes_between_members_as_percent_of_their_mean_size": 14.6}, "HSE06 against r²SCAN": {"on_each_member's_sign": {"agree": 2, "disagree": 0}, "on_each_pair's_order": {"agree": 1, "disagree": 0}, "mean_difference": 0.02, "mean_absolute_difference_as_percent_of_the_mean_size": 0.8, "mean_absolute_difference_in_changes_between_members_as_percent_of_their_mean_size": 2.4}}}]}